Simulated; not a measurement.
{"formula": "Na2Ti2Sb2O", "space_group": "I4/mmm", "property": "surface energy and work function", "of": {"face": "(0 0 1)", "termination": "Na, with Sb at 0.99 Å beneath it as cut"}, "method": {"name": "r²SCAN on a slab", "program": "dft", "known_error": "In our r²SCAN tests on four faces of Fe and Ni, work functions were 0.25 to 1.0 eV too low, and Fe's mean surface energy matched measurement; other magnets' are untested."}, "notes": ["The slab was started in the crystal's magnetic order, and no other was tried at the face.", "The surface stress is rough: in our test on one face of a metal, it went from 0.8 to 1.9 N/m with the mesh and the thickness.", "The moments are sizes, for each element's outermost atoms, however deep those lie. Each is within a sphere whose radius is about 0.4 of its atom's shortest bond, so a change in that bond at the face changes the value by that alone.", "The cut breaks 11.5 Na–Sb (3.26 to 3.27 Å) bonds per nm², for the two new faces together.", "The slab is bare and stoichiometric. A learned potential (PET-OMat) chose its cut and starting positions, from which r²SCAN relaxed it. A reconstruction may have been missed, and no other thickness was tried.", "The values leave out spin–orbit coupling.", "The remaining notes are on the crystal's structure and ground state.", "r²SCAN can give a metal moments that are too large, or that the real one lacks, and can choose the wrong order."], "caution": "Some of these results are doubtful; see the notes after them.", "structure": {"cell": {"a": 4.168, "c": 16.51}, "sites": [["Na", "4e", 0, 0, 0.181], ["Ti", "4c", 0, 0.5, 0], ["Sb", "4e", 0, 0, 0.3788], ["O", "2a", 0, 0, 0]], "relaxed_in": "r²SCAN", "starting_structure": "a measured one from the Crystallography Open Database", "slab": {"atoms": 56, "thickness_A": 16.5, "surface_cell": {"a": 8.34, "b": 8.34, "gamma": 90.0}}}, "values": {"surface_energy_J_per_m2": 0.24, "work_function_eV": 2.57, "tensile_surface_stress_averaged_over_directions_N_per_m": 0.2, "outer_atoms_move_out_from_slab_middle_A": {"Na": -0.09}, "moment_within_spheres_of_topmost_atoms_μB": {"Ti": 0.53}, "their_moment_within_spheres_in_the_crystal_μB": {"Ti": 0.53}}, "ground_state": {"method": "r²SCAN", "program": "dft", "energy_above_hull_meV_per_atom": 0, "magnetic_order": "antiferromagnetic"}, "notes_on_the_results": {"notes": ["Those differ slightly, which adds to the error of any difference between the runs, and can by itself fail a check.", "The atoms of so soft a crystal can stay where the learned potential left them, with forces under the limit, so the outer atoms' moves are unsure.", "The remaining notes are on the crystal's structure and ground state.", "In its magnetic order, a distortion shifts atoms by up to 0.03 Å, which is averaged out in the structure that is given.", "The ground state's bands, in r²SCAN, touch or overlap only slightly, and that functional can close a real gap."]}, "run_times": {"this_property": ["The learned potential PET-OMat, first guess at the structure, which DFT may not use (28 atoms): 12 s on 4 vCPUs (AMD EPYC).", "The learned potential PET-OMat, screening and relaxations of candidate slabs, 3 runs (at most 96 atoms): from 42 s (1 face) to 3.0 min (10 faces) on 16 vCPUs (AMD EPYC), summing to 4.7 min.", "r²SCAN relaxation in a fixed cell (56 atoms, 25 k-points, spin-polarised, cell with vacuum, 5 steps): 6 s on one H100 GPU.", "r²SCAN relaxation in a fixed cell, 3 runs (56 atoms, spin-polarised, cell with vacuum): from 13 min (25 k-points, 7 steps) to 22 min (25 k-points, 10 steps) on 16 vCPUs (Intel Xeon), summing to 50 min.", "r²SCAN single point (56 atoms, 49 k-points, spin-polarised, cell with vacuum): 8 s on one H100 GPU.", "r²SCAN single point, 7 runs (spin-polarised): from 95 s (28 atoms, 392 k-points) to 9.6 min (56 atoms, 49 k-points, cell with vacuum) on 16 vCPUs, summing to 40 min.", "r²SCAN relaxation in a fixed cell, with its SCF unconverged (56 atoms, 20 k-points, spin-polarised, cell with vacuum): 1.9 h on 16 vCPUs (Intel Xeon).", "r²SCAN relaxation in a fixed cell (56 atoms, 20 k-points, spin-polarised, cell with vacuum, 9 steps): 3.2 h on 32 vCPUs (Intel Xeon).", "Together these used 159 vCPU-hours and 14 s of an H100.", "These runs were for 5 cuts of its faces together."]}}